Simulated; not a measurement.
{"formula": "Mn2Ni2GeSi", "space_group": "Pmc2_1", "property": "magnetic ground state among collinear orders", "method": {"name": "r²SCAN", "program": "dft", "known_error": "On metals of V to Ni other than oxides and halides in our tests, it told rightly whether a magnet has a net moment or is an antiferromagnet in 82 of 96, made strong magnets' net moments 14% too large on average, and gave moments to 13 of 22 that have no magnetic order. Its competing phases and elements may have used any of our builds. Put on one zero, their energies agreed within 0.13 meV per atom in nine of ten, but about one magnetic run in fifty ended in another state."}, "notes": ["The moments are spins alone, and a site's is that within a sphere whose radius is about 0.4 of its atom's shortest bond.", "A label such as Mn1 counts that element's sites, in the structure's order.", "Moments that are too large can reverse the polarisation's sign, as they do in iron.", "In our tests r²SCAN made most magnetic metals' net moments too large, a few by over half. A weak moment can be several times too large, and even a large one may not be real.", "r²SCAN's large moments on Mn made several metals' volumes over 5% too large in our tests."], "caution": "Some of these results are doubtful; see the notes after them.", "values": {"magnetic_order": "ferromagnetic", "kind_of_order_is_decided_in_this_method": true, "net_moment_μB_per_formula_unit": 6.32, "magnetisation_T": 0.98, "site_moments_μB": {"Mn1": 3.31, "Mn2": 3.34, "Ni1": 0.04, "Ge": -0.11, "Si": -0.11}, "spin_polarisation_at_fermi_level_percent": -28, "list_of_orders": [{"order": "parallel spins", "energy_meV_per_magnetic_atom": 0}, {"order": "spins opposed in none of the Mn1–Mn2 pairs at 3.02 Å, half of the Mn1–Mn1 pairs at 3.19 Å and half of the Mn2–Mn2 pairs at 3.22 Å", "energy_meV_per_magnetic_atom": 46}, {"order": "spins opposed in none of the Mn1–Mn2 pairs at 3.02 Å, none of the Mn1–Mn1 pairs at 3.19 Å and all of the Mn2–Mn2 pairs at 3.22 Å", "energy_meV_per_magnetic_atom": 90}, {"order": "spins opposed in all of the Mn1–Mn2 pairs at 3.02 Å, all of the Mn1–Mn1 pairs at 3.19 Å and none of the Mn2–Mn2 pairs at 3.22 Å", "energy_meV_per_magnetic_atom": 139}]}, "structure": {"cell": {"a": 3.588, "b": 6.96, "c": 6.031}, "sites": [["Mn", "2a", 0, 0.074, 0], ["Mn", "2b", 0.5, 0.4194, 0.0607], ["Ni", "2a", 0, 0.3022, 0.3809], ["Ni", "2b", 0.5, 0.182, 0.6631], ["Ge", "2a", 0, 0.378, 0.7661], ["Si", "2b", 0.5, 0.1207, 0.2892]], "relaxed_in": "r²SCAN", "starting_structure": "a calculated one from the Materials Project"}, "ground_state": {"method": "r²SCAN", "program": "dft", "energy_above_hull_meV_per_atom": 10}, "notes_on_the_results": {"notes": ["By their coarse meshes of k-points, the list's energies can be several meV off.", "The polarisation is averaged over about 0.1 eV, and is negative since it favours the minority spin.", "This is the lowest state found from 19 collinear starts. The list's distances and energies, per Mn, are from rougher runs with fewer k-points, on the structure relaxed from parallel spins. With the two compared states relaxed and with the full k-points, the best other state lies 39 meV per Mn higher. The list leaves out further states, from +92 up."]}}